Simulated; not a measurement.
{"formula": "Al2RhBr8", "space_group": "C2/m", "property": "band gap", "method": {"name": "HSE06, without phonons or spin–orbit coupling", "program": "dft", "known_error": "In our one test on a magnet of a 4d or 5d metal HSE06's gap was about 2 eV wider than the measured one, and in 44 magnetic insulators of 3d metals it missed by 0.7 eV on average."}, "notes": ["Whether the gap is direct is judged in the zone of the magnetic cell, which is twice as large as the crystal's primitive cell and folds its bands.", "An atomic sphere holds only a third to three quarters of a 4d or 5d ion's spin.", "The remaining notes are on the crystal's structure and ground state.", "r²SCAN+rVV10 can choose the wrong magnetic order, or give one to a crystal that really has none."], "caution": "The crystal's structure or ground state is in some doubt; see the notes after the results.", "values": {"band_gap_eV": 2.39, "gap_type": "direct", "least_direct_gap_eV": 2.39, "sizes_of_the_largest_moments_within_atomic_spheres_μB": {"Rh": 0.76}}, "structure": {"cell": {"a": 13.258, "b": 7.924, "c": 6.256, "beta": 89.26}, "sites": [["Al", "4i", 0.1779, 0, 0.617], ["Rh", "2a", 0, 0, 0], ["Br", "4i", 0.1769, 0, 0.2501], ["Br", "4i", 0.3398, 0, 0.7262], ["Br", "8j", 0.0808, 0.2212, 0.7658]], "relaxed_in": "r²SCAN+rVV10", "starting_structure": "a calculated one from the Alexandria database"}, "ground_state": {"method": "r²SCAN+rVV10", "program": "dft", "energy_above_hull_meV_per_atom": 61, "band_gap_eV": 1.23, "magnetic_order": "antiferromagnetic", "kind_of_order_is_decided_in_this_method": false}, "notes_on_the_results": {"notes": ["The remaining notes are on the crystal's structure and ground state.", "The crystal's relaxation moved far from the starting structure.", "The magnetic order is undecided, since the lowest states are too close to rank with confidence.", "The gap depends on the order: in r²SCAN+rVV10 and on the same k-points, another state, with a net moment of 1.0 μB per formula unit, has a gap that is 0.08 eV narrower.", "The ground state leaves out spin–orbit coupling, which is strong on Rh, and can change or remove the moments, and with them the order and any gap."]}, "run_times": {"this_property": ["HSE06 single point with band energies (22 atoms, 16 k-points, bands at 4 k-points, spin-polarised): 38 s on 32 vCPUs (Intel Xeon)."]}}